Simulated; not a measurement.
{"material": "amorphous Lu₀.₉Zr₀.₁O₁.₅₅ on GaN", "family": "amorphous insulators on GaN and silicon carbide", "design": {"channel": "GaN", "host": "Lu", "guest": "Zr", "share": 0.1, "nitrogen": 0}, "what": "one periodic stack of amorphous Lu₀.₉Zr₀.₁O₁.₅₅ and GaN(0001), with two interfaces", "formula": "Ga120Lu36Zr4H18N120O71", "method": "Quenched from the melt with the learned potential PET-MAD, and partly relaxed in r²SCAN with the channel's inner planes held. The barriers use this stack's line-up, HSE06 edges for the channel, and dielectric-dependent PBE0 edges for the vibrating glass. The channel is two mirrored halves, whose backs are capped with hydrogen and face each other across a gap.", "check_against_measurements": {"summary": "Barriers for holes were compared with 18 photoemission values from three groups, mostly of simple oxides on GaN. A change of insulator within one group's values was 0.63 eV off, against 1.03 eV for predicting no change, but among the metal oxides alone it was hardly better than predicting no change. Barriers for electrons failed the same check (1.6 eV off, no better than no change), and oxynitrides, the interface's own dipole and the other properties are unchecked.", "properties": {"barrier for holes": {"bar": "missed, with an error in a change of 0.63 eV, where 0.5 was allowed and predicting no change gives 1.03", "least_change_taken_as_resolved": "0.65 eV"}}, "failed": {"barrier for electrons": "an error in a change of 1.63 eV, against a bar of 0.50 and 1.60 for predicting no change"}}, "known_limit": "Against 12 measured cases on GaN and SiC, ten of this method's conduction edges were within about 0.8 eV, as often high as low. MgO's was about 3 eV too low, and that of an oxide of Al and Ti 1.5 eV too high. So a change in the barrier for electrons between insulators was no better than predicting none.", "caveats": ["By our own rule, a cell is partly crystallised if its cations' strongest Bragg peak is over half a perfect crystal's. Glassy ones have 0.15 to 0.4 of it, and some lie between.", "The hybrid's gaps of these glasses can miss those of real films by about 2 eV either way. Silica's is 9.9 eV against a measured 8.9 (Afanas'ev and Stesmans, 2000), and MgO's barriers on GaN are 2.3 eV for holes and 0.1 for electrons, against a measured 1.2 and 2.8 (Supardan and colleagues, 2019)."], "quench_ps": 13.8, "partly_crystallised": false, "strongest_bragg_peak_of_the_cations": 0.191, "barriers_ev": {"electrons": 1.229, "holes": 1.405}, "r2scan_gap_at_one_k_point_ev": 2.167, "largest_force_left_ev_angstrom": 0.063, "structure_from_learned_potential": {"lattice_angstrom": [[9.567, 5.524, 0.0], [-9.567, 5.524, 0.0], [0.0, 0.0, 45.13]], "sites_fractional": [["Ga", 0.0023, 0.504, 0.6219], ["Ga", 0.1709, 0.8367, 0.6223], ["Ga", 0.0025, 0.9997, 0.6209], ["Ga", 0.1653, 0.334, 0.6191], ["Ga", 0.3363, 0.6675, 0.6236], ["Ga", 0.3362, 0.1702, 0.6231], ["Ga", 0.5012, 0.502, 0.622], ["Ga", 0.6688, 0.8364, 0.6228], ["Ga", 0.4997, 0.9989, 0.621], ["Ga", 0.6691, 0.3376, 0.6189], ["Ga", 0.8326, 0.6674, 0.6238], ["Ga", 0.8328, 0.1685, 0.6199], ["N", 0.1707, 0.6699, 0.6084], ["N", 0.3341, 0.003, 0.6077], ["N", 0.1694, 0.167, 0.6073], ["N", 0.3351, 0.5017, 0.6076], ["N", 0.5007, 0.8319, 0.6077], ["N", 0.4999, 0.3358, 0.6072], ["N", 0.6674, 0.6687, 0.6083], ["N", 0.8357, 0.0019, 0.6075], ["N", 0.6658, 0.167, 0.6068], ["N", 0.8376, 0.5062, 0.607], ["N", 0.0016, 0.8321, 0.6082], ["N", 0.9984, 0.3362, 0.6066], ["Ga", 0.1676, 0.6673, 0.5647], ["Ga", 0.3332, 0.0005, 0.5644], ["Ga", 0.1674, 0.1663, 0.5641], ["Ga", 0.3343, 0.5011, 0.5643], ["Ga", 0.4999, 0.8325, 0.5645], ["Ga", 0.4992, 0.3336, 0.5641], ["Ga", 0.6671, 0.6669, 0.5648], ["Ga", 0.8334, 0.9997, 0.5641], ["Ga", 0.6663, 0.1663, 0.5637], ["Ga", 0.8347, 0.5019, 0.5641], ["Ga", 0.0, 0.8324, 0.5646], ["Ga", 0.9996, 0.3341, 0.5636], ["N", 0.0, 0.5, 0.55], ["N", 0.1667, 0.8333, 0.55], ["N", 0.0, 0.0, 0.55], ["N", 0.1667, 0.3333, 0.55], ["N", 0.3333, 0.6667, 0.55], ["N", 0.3333, 0.1667, 0.55], ["N", 0.5, 0.5, 0.55], ["N", 0.6667, 0.8333, 0.55], ["N", 0.5, 0.0, 0.55], ["N", 0.6667, 0.3333, 0.55], ["N", 0.8333, 0.6667, 0.55], ["N", 0.8333, 0.1667, 0.55], ["Ga", 0.0, 0.5, 0.5066], ["Ga", 0.1667, 0.8333, 0.5066], ["Ga", 0.0, 0.0, 0.5066], ["Ga", 0.1667, 0.3333, 0.5066], ["Ga", 0.3333, 0.6667, 0.5066], ["Ga", 0.3333, 0.1667, 0.5066], ["Ga", 0.5, 0.5, 0.5066], ["Ga", 0.6667, 0.8333, 0.5066], ["Ga", 0.5, 0.0, 0.5066], ["Ga", 0.6667, 0.3333, 0.5066], ["Ga", 0.8333, 0.6667, 0.5066], ["Ga", 0.8333, 0.1667, 0.5066], ["N", 0.1667, 0.6667, 0.4924], ["N", 0.3333, 1.0, 0.4924], ["N", 0.1667, 0.1667, 0.4924], ["N", 0.3333, 0.5, 0.4924], ["N", 0.5, 0.8333, 0.4924], ["N", 0.5, 0.3333, 0.4924], ["N", 0.6667, 0.6667, 0.4924], ["N", 0.8333, 1.0, 0.4924], ["N", 0.6667, 0.1667, 0.4924], ["N", 0.8333, 0.5, 0.4924], ["N", 0.0, 0.8333, 0.4924], ["N", 1.0, 0.3333, 0.4924], ["Ga", 0.1667, 0.6667, 0.4491], ["Ga", 0.3333, 1.0, 0.4491], ["Ga", 0.1667, 0.1667, 0.4491], ["Ga", 0.3333, 0.5, 0.4491], ["Ga", 0.5, 0.8333, 0.4491], ["Ga", 0.5, 0.3333, 0.4491], ["Ga", 0.6667, 0.6667, 0.4491], ["Ga", 0.8333, 1.0, 0.4491], ["Ga", 0.6667, 0.1667, 0.4491], ["Ga", 0.8333, 0.5, 0.4491], ["Ga", 0.0, 0.8333, 0.4491], ["Ga", 1.0, 0.3333, 0.4491], ["N", 0.0, 0.5, 0.4349], ["N", 0.1667, 0.8333, 0.4349], ["N", 0.0, 0.0, 0.4349], ["N", 0.1667, 0.3333, 0.4349], ["N", 0.3333, 0.6667, 0.4349], ["N", 0.3333, 0.1667, 0.4349], ["N", 0.5, 0.5, 0.4349], ["N", 0.6667, 0.8333, 0.4349], ["N", 0.5, 0.0, 0.4349], ["N", 0.6667, 0.3333, 0.4349], ["N", 0.8333, 0.6667, 0.4349], ["N", 0.8333, 0.1667, 0.4349], ["Ga", 0.0, 0.5, 0.3915], ["Ga", 0.1667, 0.8333, 0.3915], ["Ga", 0.0, 0.0, 0.3915], ["Ga", 0.1667, 0.3333, 0.3915], ["Ga", 0.3333, 0.6667, 0.3915], ["Ga", 0.3333, 0.1667, 0.3915], ["Ga", 0.5, 0.5, 0.3915], ["Ga", 0.6667, 0.8333, 0.3915], ["Ga", 0.5, 0.0, 0.3915], ["Ga", 0.6667, 0.3333, 0.3915], ["Ga", 0.8333, 0.6667, 0.3915], ["Ga", 0.8333, 0.1667, 0.3915], ["N", 0.1667, 0.6667, 0.3773], ["N", 0.3333, 1.0, 0.3773], ["N", 0.1667, 0.1667, 0.3773], ["N", 0.3333, 0.5, 0.3773], ["N", 0.5, 0.8333, 0.3773], ["N", 0.5, 0.3333, 0.3773], ["N", 0.6667, 0.6667, 0.3773], ["N", 0.8333, 1.0, 0.3773], ["N", 0.6667, 0.1667, 0.3773], ["N", 0.8333, 0.5, 0.3773], ["N", 0.0, 0.8333, 0.3773], ["N", 1.0, 0.3333, 0.3773], ["H", 0.3333, 1.0, 0.3547], ["H", 0.1667, 0.1667, 0.3547], ["H", 0.3333, 0.5, 0.3547], ["H", 0.5, 0.8333, 0.3547], ["H", 0.6667, 0.6667, 0.3547], ["H", 0.6667, 0.1667, 0.3547], ["H", 0.8333, 0.5, 0.3547], ["H", 0.0, 0.8333, 0.3547], ["H", 1.0, 0.3333, 0.3547], ["Ga", 0.9987, 0.4957, 0.997], ["Ga", 0.1656, 0.833, 0.0004], ["Ga", 0.0027, 0.0032, 0.9991], ["Ga", 0.1678, 0.3345, 0.0022], ["Ga", 0.3346, 0.6674, 0.0077], ["Ga", 0.3311, 0.1699, 0.9999], ["Ga", 0.5031, 0.5032, 0.9985], ["Ga", 0.6712, 0.8378, 0.0013], ["Ga", 0.5, 0.0029, 0.9996], ["Ga", 0.6677, 0.3362, 0.9998], ["Ga", 0.8366, 0.674, 0.9998], ["Ga", 0.8318, 0.1654, 0.0024], ["N", 0.1643, 0.6627, 0.0137], ["N", 0.3324, 0.0013, 0.0137], ["N", 0.1665, 0.1678, 0.0151], ["N", 0.3373, 0.5019, 0.0151], ["N", 0.5007, 0.8365, 0.0146], ["N", 0.5013, 0.337, 0.014], ["N", 0.6677, 0.6679, 0.0141], ["N", 0.8372, 0.0012, 0.0154], ["N", 0.6654, 0.1692, 0.0148], ["N", 0.8367, 0.5045, 0.0127], ["N", 0.0008, 0.8359, 0.0148], ["N", 0.0001, 0.3353, 0.0147], ["Ga", 0.164, 0.6656, 0.0579], ["Ga", 0.3333, 0.0006, 0.0571], ["Ga", 0.1663, 0.1657, 0.0578], ["Ga", 0.3344, 0.4986, 0.0586], ["Ga", 0.502, 0.8357, 0.0585], ["Ga", 0.5003, 0.3338, 0.0571], ["Ga", 0.6669, 0.6662, 0.0573], ["Ga", 0.8349, 0.0003, 0.058], ["Ga", 0.6665, 0.1674, 0.0577], ["Ga", 0.8339, 0.5007, 0.0567], ["Ga", 0.9996, 0.8339, 0.0575], ["Ga", 0.9999, 0.3341, 0.0577], ["N", 0.0, 0.5, 0.0717], ["N", 0.1667, 0.8333, 0.0717], ["N", 0.0, 0.0, 0.0717], ["N", 0.1667, 0.3333, 0.0717], ["N", 0.3333, 0.6667, 0.0717], ["N", 0.3333, 0.1667, 0.0717], ["N", 0.5, 0.5, 0.0717], ["N", 0.6667, 0.8333, 0.0717], ["N", 0.5, 0.0, 0.0717], ["N", 0.6667, 0.3333, 0.0717], ["N", 0.8333, 0.6667, 0.0717], ["N", 0.8333, 0.1667, 0.0717], ["Ga", 0.0, 0.5, 0.1151], ["Ga", 0.1667, 0.8333, 0.1151], ["Ga", 0.0, 0.0, 0.1151], ["Ga", 0.1667, 0.3333, 0.1151], ["Ga", 0.3333, 0.6667, 0.1151], ["Ga", 0.3333, 0.1667, 0.1151], ["Ga", 0.5, 0.5, 0.1151], ["Ga", 0.6667, 0.8333, 0.1151], ["Ga", 0.5, 0.0, 0.1151], ["Ga", 0.6667, 0.3333, 0.1151], ["Ga", 0.8333, 0.6667, 0.1151], ["Ga", 0.8333, 0.1667, 0.1151], ["N", 0.1667, 0.6667, 0.1293], ["N", 0.3333, 1.0, 0.1293], ["N", 0.1667, 0.1667, 0.1293], ["N", 0.3333, 0.5, 0.1293], ["N", 0.5, 0.8333, 0.1293], ["N", 0.5, 0.3333, 0.1293], ["N", 0.6667, 0.6667, 0.1293], ["N", 0.8333, 1.0, 0.1293], ["N", 0.6667, 0.1667, 0.1293], ["N", 0.8333, 0.5, 0.1293], ["N", 0.0, 0.8333, 0.1293], ["N", 1.0, 0.3333, 0.1293], ["Ga", 0.1667, 0.6667, 0.1726], ["Ga", 0.3333, 1.0, 0.1726], ["Ga", 0.1667, 0.1667, 0.1726], ["Ga", 0.3333, 0.5, 0.1726], ["Ga", 0.5, 0.8333, 0.1726], ["Ga", 0.5, 0.3333, 0.1726], ["Ga", 0.6667, 0.6667, 0.1726], ["Ga", 0.8333, 1.0, 0.1726], ["Ga", 0.6667, 0.1667, 0.1726], ["Ga", 0.8333, 0.5, 0.1726], ["Ga", 0.0, 0.8333, 0.1726], ["Ga", 1.0, 0.3333, 0.1726], ["N", 0.0, 0.5, 0.1868], ["N", 0.1667, 0.8333, 0.1868], ["N", 0.0, 0.0, 0.1868], ["N", 0.1667, 0.3333, 0.1868], ["N", 0.3333, 0.6667, 0.1868], ["N", 0.3333, 0.1667, 0.1868], ["N", 0.5, 0.5, 0.1868], ["N", 0.6667, 0.8333, 0.1868], ["N", 0.5, 0.0, 0.1868], ["N", 0.6667, 0.3333, 0.1868], ["N", 0.8333, 0.6667, 0.1868], ["N", 0.8333, 0.1667, 0.1868], ["Ga", 0.0, 0.5, 0.2302], ["Ga", 0.1667, 0.8333, 0.2302], ["Ga", 0.0, 0.0, 0.2302], ["Ga", 0.1667, 0.3333, 0.2302], ["Ga", 0.3333, 0.6667, 0.2302], ["Ga", 0.3333, 0.1667, 0.2302], ["Ga", 0.5, 0.5, 0.2302], ["Ga", 0.6667, 0.8333, 0.2302], ["Ga", 0.5, 0.0, 0.2302], ["Ga", 0.6667, 0.3333, 0.2302], ["Ga", 0.8333, 0.6667, 0.2302], ["Ga", 0.8333, 0.1667, 0.2302], ["N", 0.1667, 0.6667, 0.2444], ["N", 0.3333, 1.0, 0.2444], ["N", 0.1667, 0.1667, 0.2444], ["N", 0.3333, 0.5, 0.2444], ["N", 0.5, 0.8333, 0.2444], ["N", 0.5, 0.3333, 0.2444], ["N", 0.6667, 0.6667, 0.2444], ["N", 0.8333, 1.0, 0.2444], ["N", 0.6667, 0.1667, 0.2444], ["N", 0.8333, 0.5, 0.2444], ["N", 0.0, 0.8333, 0.2444], ["N", 1.0, 0.3333, 0.2444], ["H", 0.3333, 1.0, 0.267], ["H", 0.1667, 0.1667, 0.267], ["H", 0.3333, 0.5, 0.267], ["H", 0.5, 0.8333, 0.267], ["H", 0.6667, 0.6667, 0.267], ["H", 0.6667, 0.1667, 0.267], ["H", 0.8333, 0.5, 0.267], ["H", 0.0, 0.8333, 0.267], ["H", 1.0, 0.3333, 0.267], ["O", 0.5106, 0.0144, 0.9591], ["Lu", 0.3613, 0.0786, 0.8728], ["O", 0.1545, 0.2653, 0.7189], ["O", 0.6947, 0.5554, 0.9011], ["Lu", 0.0051, 0.8389, 0.6888], ["O", 0.3193, 0.4159, 0.8379], ["O", 0.8297, 0.1512, 0.9625], ["O", 0.998, 0.14, 0.7727], ["O", 0.6205, 0.8536, 0.7245], ["O", 0.1627, 0.066, 0.8495], ["O", 0.6718, 0.848, 0.9615], ["Lu", 0.6705, 0.2733, 0.749], ["O", 0.1879, 0.9957, 0.7215], ["O", 0.8527, 0.1381, 0.9035], ["Lu", 0.7698, 0.2194, 0.8717], ["Lu", 0.4361, 0.7344, 0.8776], ["O", 0.0022, 0.5073, 0.6633], ["O", 0.8904, 0.8612, 0.9019], ["O", 0.4989, 0.5006, 0.6642], ["Lu", 0.8595, 0.6398, 0.7493], ["O", 0.3223, 0.6442, 0.6646], ["O", 0.4203, 0.2623, 0.901], ["O", 0.1689, 0.5855, 0.8412], ["Lu", 0.9867, 0.068, 0.8766], ["O", 0.8498, 0.8094, 0.7214], ["O", 0.5034, 0.6332, 0.7794], ["Lu", 0.2072, 0.8461, 0.7547], ["Lu", 0.4178, 0.7147, 0.7404], ["O", 0.1961, 0.0277, 0.7835], ["O", 0.7024, 0.9523, 0.7908], ["Lu", 0.6537, 0.0015, 0.6899], ["O", 0.4647, 0.2535, 0.839], ["Lu", 0.3186, 0.5798, 0.8064], ["Lu", 0.8152, 0.9494, 0.7498], ["O", 0.8803, 0.3984, 0.7301], ["Lu", 0.8324, 0.5182, 0.935], ["O", 0.9792, 0.2308, 0.8489], ["O", 0.8421, 0.7947, 0.7809], ["Zr", 0.2237, 0.1659, 0.7464], ["Lu", 0.8693, 0.1555, 0.8071], ["O", 0.2194, 0.6177, 0.8964], ["Lu", 0.9927, 0.5262, 0.8122], ["O", 0.0254, 0.9991, 0.9588], ["Lu", 0.2801, 0.2221, 0.8171], ["O", 0.3169, 0.3288, 0.7765], ["O", 0.3506, 0.8795, 0.8603], ["Lu", 0.6542, 0.2971, 0.8144], ["O", 0.3393, 0.8433, 0.719], ["O", 0.8214, 0.4078, 0.8473], ["O", 0.1392, 0.8028, 0.961], ["Lu", 0.0016, 0.1576, 0.6836], ["O", 0.1482, 0.3253, 0.6594], ["O", 0.011, 0.0, 0.6621], ["O", 0.6798, 0.4446, 0.7783], ["Lu", 0.1824, 0.4246, 0.8701], ["Lu", 0.8289, 0.3434, 0.6849], ["Lu", 0.9975, 0.2909, 0.9376], ["O", 0.34, 0.1941, 0.9597], ["O", 0.5399, 0.1254, 0.783], ["Lu", 0.6709, 0.0044, 0.9328], ["O", 0.8377, 0.3113, 0.7881], ["O", 0.8544, 0.1219, 0.719], ["O", 0.4965, 0.7552, 0.8328], ["Lu", 0.3267, 0.3505, 0.9321], ["O", 0.4698, 0.5659, 0.7196], ["O", 0.3453, 0.7799, 0.7802], ["Lu", 0.3025, 0.4679, 0.6882], ["O", 0.4048, 0.5242, 0.8933], ["Lu", 0.3636, 0.0178, 0.69], ["O", 0.1344, 0.2662, 0.903], ["Lu", 0.1669, 0.6632, 0.6904], ["O", 0.8682, 0.8832, 0.8424], ["O", 0.8371, 0.6866, 0.9573], ["O", 0.6852, 0.3617, 0.6591], ["Lu", 0.5107, 0.4392, 0.8692], ["Lu", 0.5141, 0.4672, 0.7554], ["Zr", 0.8427, 0.7067, 0.8711], ["O", 0.6746, 0.8502, 0.6636], ["O", 0.1198, 0.4653, 0.7864], ["Lu", 0.6749, 0.7539, 0.8119], ["O", 0.6047, 0.1772, 0.7063], ["Lu", 0.6509, 0.6929, 0.9318], ["O", 0.1989, 0.9268, 0.9013], ["Zr", 0.1548, 0.7339, 0.8762], ["O", 0.6791, 0.5066, 0.7202], ["O", 0.0435, 0.7117, 0.7225], ["Zr", 0.0452, 0.8648, 0.9337], ["Lu", 0.5339, 0.3492, 0.6877], ["O", 0.4246, 0.2614, 0.7311], ["O", 0.673, 0.6033, 0.8433], ["O", 0.1766, 0.3477, 0.9621], ["Lu", 0.5134, 0.9434, 0.8072], ["O", 0.8286, 0.6858, 0.6645], ["O", 0.5836, 0.1289, 0.8986], ["Lu", 0.6639, 0.6909, 0.6924], ["O", 0.9752, 0.6694, 0.9029], ["O", 0.4976, 0.5208, 0.9577], ["Lu", 0.0214, 0.8746, 0.8107], ["O", 0.6666, 0.3453, 0.9583], ["O", 0.3604, 0.18, 0.6642], ["Lu", 0.0349, 0.3489, 0.7473], ["O", 0.6034, 0.8252, 0.9047], ["O", 0.8301, 0.1711, 0.6619], ["O", 0.2069, 0.5392, 0.7222], ["O", 0.6724, 0.1136, 0.8342], ["O", 0.007, 0.7237, 0.8448], ["O", 0.1819, 0.8444, 0.6647], ["Lu", 0.4989, 0.1784, 0.937], ["O", 0.0312, 0.7053, 0.7844], ["O", 0.4932, 0.9835, 0.6612], ["O", 0.9739, 0.4629, 0.9558]]}, "structure_after_r2scan": {"lattice_angstrom": [[9.567, 5.524, 0.0], [-9.567, 5.524, 0.0], [0.0, 0.0, 45.13]], "sites_fractional": [["Ga", 0.002, 0.5024, 0.6218], ["Ga", 0.1708, 0.8348, 0.6224], ["Ga", 0.0027, 0.9981, 0.6208], ["Ga", 0.1645, 0.3317, 0.619], ["Ga", 0.3356, 0.665, 0.6234], ["Ga", 0.3362, 0.168, 0.6229], ["Ga", 0.5008, 0.5002, 0.6218], ["Ga", 0.6684, 0.8349, 0.6226], ["Ga", 0.4989, 0.9969, 0.6211], ["Ga", 0.6689, 0.3361, 0.6188], ["Ga", 0.8321, 0.666, 0.6236], ["Ga", 0.8325, 0.1668, 0.62], ["N", 0.1704, 0.6683, 0.6083], ["N", 0.3338, 0.0011, 0.6076], ["N", 0.1693, 0.1654, 0.6072], ["N", 0.3343, 0.4994, 0.6074], ["N", 0.5003, 0.8303, 0.6076], ["N", 0.4999, 0.3344, 0.6071], ["N", 0.6671, 0.6674, 0.6081], ["N", 0.8359, 0.0007, 0.6075], ["N", 0.6654, 0.1654, 0.6069], ["N", 0.8374, 0.5047, 0.607], ["N", 0.0017, 0.8308, 0.6081], ["N", 0.998, 0.3346, 0.6066], ["Ga", 0.1676, 0.6672, 0.5648], ["Ga", 0.3331, 0.0003, 0.5645], ["Ga", 0.1675, 0.1662, 0.5642], ["Ga", 0.3342, 0.5008, 0.5643], ["Ga", 0.4998, 0.8324, 0.5646], ["Ga", 0.4992, 0.3334, 0.5641], ["Ga", 0.667, 0.6669, 0.5648], ["Ga", 0.8334, 0.9997, 0.5642], ["Ga", 0.6662, 0.1661, 0.5638], ["Ga", 0.8347, 0.5019, 0.5642], ["Ga", 0.0001, 0.8323, 0.5647], ["Ga", 0.9995, 0.3339, 0.5638], ["N", 0.0, 0.5, 0.55], ["N", 0.1667, 0.8333, 0.55], ["N", 0.0, 0.0, 0.55], ["N", 0.1667, 0.3333, 0.55], ["N", 0.3333, 0.6667, 0.55], ["N", 0.3333, 0.1667, 0.55], ["N", 0.5, 0.5, 0.55], ["N", 0.6667, 0.8333, 0.55], ["N", 0.5, 0.0, 0.55], ["N", 0.6667, 0.3333, 0.55], ["N", 0.8333, 0.6667, 0.55], ["N", 0.8333, 0.1667, 0.55], ["Ga", 0.0, 0.5, 0.5066], ["Ga", 0.1667, 0.8333, 0.5066], ["Ga", 0.0, 0.0, 0.5066], ["Ga", 0.1667, 0.3333, 0.5066], ["Ga", 0.3333, 0.6667, 0.5066], ["Ga", 0.3333, 0.1667, 0.5066], ["Ga", 0.5, 0.5, 0.5066], ["Ga", 0.6667, 0.8333, 0.5066], ["Ga", 0.5, 0.0, 0.5066], ["Ga", 0.6667, 0.3333, 0.5066], ["Ga", 0.8333, 0.6667, 0.5066], ["Ga", 0.8333, 0.1667, 0.5066], ["N", 0.1667, 0.6667, 0.4924], ["N", 0.3333, 1.0, 0.4924], ["N", 0.1667, 0.1667, 0.4924], ["N", 0.3333, 0.5, 0.4924], ["N", 0.5, 0.8333, 0.4924], ["N", 0.5, 0.3333, 0.4924], ["N", 0.6667, 0.6667, 0.4924], ["N", 0.8333, 1.0, 0.4924], ["N", 0.6667, 0.1667, 0.4924], ["N", 0.8333, 0.5, 0.4924], ["N", 0.0, 0.8333, 0.4924], ["N", 1.0, 0.3333, 0.4924], ["Ga", 0.1667, 0.6667, 0.4491], ["Ga", 0.3333, 1.0, 0.4491], ["Ga", 0.1667, 0.1667, 0.4491], ["Ga", 0.3333, 0.5, 0.4491], ["Ga", 0.5, 0.8333, 0.4491], ["Ga", 0.5, 0.3333, 0.4491], ["Ga", 0.6667, 0.6667, 0.4491], ["Ga", 0.8333, 1.0, 0.4491], ["Ga", 0.6667, 0.1667, 0.4491], ["Ga", 0.8333, 0.5, 0.4491], ["Ga", 0.0, 0.8333, 0.4491], ["Ga", 1.0, 0.3333, 0.4491], ["N", 0.0, 0.5, 0.4349], ["N", 0.1667, 0.8333, 0.4349], ["N", 0.0, 0.0, 0.4349], ["N", 0.1667, 0.3333, 0.4349], ["N", 0.3333, 0.6667, 0.4349], ["N", 0.3333, 0.1667, 0.4349], ["N", 0.5, 0.5, 0.4349], ["N", 0.6667, 0.8333, 0.4349], ["N", 0.5, 0.0, 0.4349], ["N", 0.6667, 0.3333, 0.4349], ["N", 0.8333, 0.6667, 0.4349], ["N", 0.8333, 0.1667, 0.4349], ["Ga", 0.0, 0.5, 0.3915], ["Ga", 0.1667, 0.8333, 0.3915], ["Ga", 0.0, 0.0, 0.3915], ["Ga", 0.1667, 0.3333, 0.3915], ["Ga", 0.3333, 0.6667, 0.3915], ["Ga", 0.3333, 0.1667, 0.3915], ["Ga", 0.5, 0.5, 0.3915], ["Ga", 0.6667, 0.8333, 0.3915], ["Ga", 0.5, 0.0, 0.3915], ["Ga", 0.6667, 0.3333, 0.3915], ["Ga", 0.8333, 0.6667, 0.3915], ["Ga", 0.8333, 0.1667, 0.3915], ["N", 0.1667, 0.6667, 0.3773], ["N", 0.3333, 1.0, 0.3773], ["N", 0.1667, 0.1667, 0.3773], ["N", 0.3333, 0.5, 0.3773], ["N", 0.5, 0.8333, 0.3773], ["N", 0.5, 0.3333, 0.3773], ["N", 0.6667, 0.6667, 0.3773], ["N", 0.8333, 1.0, 0.3773], ["N", 0.6667, 0.1667, 0.3773], ["N", 0.8333, 0.5, 0.3773], ["N", 0.0, 0.8333, 0.3773], ["N", 1.0, 0.3333, 0.3773], ["H", 0.3333, 1.0, 0.3547], ["H", 0.1667, 0.1667, 0.3547], ["H", 0.3333, 0.5, 0.3547], ["H", 0.5, 0.8333, 0.3547], ["H", 0.6667, 0.6667, 0.3547], ["H", 0.6667, 0.1667, 0.3547], ["H", 0.8333, 0.5, 0.3547], ["H", 0.0, 0.8333, 0.3547], ["H", 1.0, 0.3333, 0.3547], ["Ga", 0.9961, 0.4935, 0.9967], ["Ga", 0.1639, 0.8312, 0.9998], ["Ga", 0.0011, 0.0012, 0.9986], ["Ga", 0.1654, 0.3325, 0.0019], ["Ga", 0.333, 0.6661, 0.0072], ["Ga", 0.3293, 0.1682, 0.9998], ["Ga", 0.5007, 0.5011, 0.9981], ["Ga", 0.6694, 0.8356, 0.0008], ["Ga", 0.4979, 0.0007, 0.9995], ["Ga", 0.6649, 0.3335, 0.9998], ["Ga", 0.8343, 0.6715, 0.9995], ["Ga", 0.8296, 0.163, 0.0021], ["N", 0.1624, 0.6609, 0.0135], ["N", 0.3306, 0.9995, 0.0136], ["N", 0.1645, 0.1661, 0.0149], ["N", 0.3352, 0.5002, 0.0148], ["N", 0.4996, 0.8349, 0.0145], ["N", 0.4993, 0.3354, 0.0139], ["N", 0.6658, 0.6659, 0.0139], ["N", 0.8355, 0.9991, 0.0151], ["N", 0.6637, 0.1671, 0.0147], ["N", 0.8344, 0.5022, 0.0125], ["N", 0.9991, 0.8339, 0.0145], ["N", 0.9979, 0.3333, 0.0145], ["Ga", 0.1638, 0.6655, 0.0577], ["Ga", 0.333, 0.0004, 0.0569], ["Ga", 0.166, 0.1655, 0.0576], ["Ga", 0.3342, 0.4985, 0.0583], ["Ga", 0.5018, 0.8356, 0.0582], ["Ga", 0.5, 0.3337, 0.057], ["Ga", 0.6667, 0.666, 0.0571], ["Ga", 0.8348, 0.0001, 0.0577], ["Ga", 0.6662, 0.1672, 0.0576], ["Ga", 0.8337, 0.5005, 0.0565], ["Ga", 0.9993, 0.8338, 0.0573], ["Ga", 0.9996, 0.3339, 0.0575], ["N", 0.0, 0.5, 0.0717], ["N", 0.1667, 0.8333, 0.0717], ["N", 0.0, 0.0, 0.0717], ["N", 0.1667, 0.3333, 0.0717], ["N", 0.3333, 0.6667, 0.0717], ["N", 0.3333, 0.1667, 0.0717], ["N", 0.5, 0.5, 0.0717], ["N", 0.6667, 0.8333, 0.0717], ["N", 0.5, 0.0, 0.0717], ["N", 0.6667, 0.3333, 0.0717], ["N", 0.8333, 0.6667, 0.0717], ["N", 0.8333, 0.1667, 0.0717], ["Ga", 0.0, 0.5, 0.1151], ["Ga", 0.1667, 0.8333, 0.1151], ["Ga", 0.0, 0.0, 0.1151], ["Ga", 0.1667, 0.3333, 0.1151], ["Ga", 0.3333, 0.6667, 0.1151], ["Ga", 0.3333, 0.1667, 0.1151], ["Ga", 0.5, 0.5, 0.1151], ["Ga", 0.6667, 0.8333, 0.1151], ["Ga", 0.5, 0.0, 0.1151], ["Ga", 0.6667, 0.3333, 0.1151], ["Ga", 0.8333, 0.6667, 0.1151], ["Ga", 0.8333, 0.1667, 0.1151], ["N", 0.1667, 0.6667, 0.1293], ["N", 0.3333, 1.0, 0.1293], ["N", 0.1667, 0.1667, 0.1293], ["N", 0.3333, 0.5, 0.1293], ["N", 0.5, 0.8333, 0.1293], ["N", 0.5, 0.3333, 0.1293], ["N", 0.6667, 0.6667, 0.1293], ["N", 0.8333, 1.0, 0.1293], ["N", 0.6667, 0.1667, 0.1293], ["N", 0.8333, 0.5, 0.1293], ["N", 0.0, 0.8333, 0.1293], ["N", 1.0, 0.3333, 0.1293], ["Ga", 0.1667, 0.6667, 0.1726], ["Ga", 0.3333, 1.0, 0.1726], ["Ga", 0.1667, 0.1667, 0.1726], ["Ga", 0.3333, 0.5, 0.1726], ["Ga", 0.5, 0.8333, 0.1726], ["Ga", 0.5, 0.3333, 0.1726], ["Ga", 0.6667, 0.6667, 0.1726], ["Ga", 0.8333, 1.0, 0.1726], ["Ga", 0.6667, 0.1667, 0.1726], ["Ga", 0.8333, 0.5, 0.1726], ["Ga", 0.0, 0.8333, 0.1726], ["Ga", 1.0, 0.3333, 0.1726], ["N", 0.0, 0.5, 0.1868], ["N", 0.1667, 0.8333, 0.1868], ["N", 0.0, 0.0, 0.1868], ["N", 0.1667, 0.3333, 0.1868], ["N", 0.3333, 0.6667, 0.1868], ["N", 0.3333, 0.1667, 0.1868], ["N", 0.5, 0.5, 0.1868], ["N", 0.6667, 0.8333, 0.1868], ["N", 0.5, 0.0, 0.1868], ["N", 0.6667, 0.3333, 0.1868], ["N", 0.8333, 0.6667, 0.1868], ["N", 0.8333, 0.1667, 0.1868], ["Ga", 0.0, 0.5, 0.2302], ["Ga", 0.1667, 0.8333, 0.2302], ["Ga", 0.0, 0.0, 0.2302], ["Ga", 0.1667, 0.3333, 0.2302], ["Ga", 0.3333, 0.6667, 0.2302], ["Ga", 0.3333, 0.1667, 0.2302], ["Ga", 0.5, 0.5, 0.2302], ["Ga", 0.6667, 0.8333, 0.2302], ["Ga", 0.5, 0.0, 0.2302], ["Ga", 0.6667, 0.3333, 0.2302], ["Ga", 0.8333, 0.6667, 0.2302], ["Ga", 0.8333, 0.1667, 0.2302], ["N", 0.1667, 0.6667, 0.2444], ["N", 0.3333, 1.0, 0.2444], ["N", 0.1667, 0.1667, 0.2444], ["N", 0.3333, 0.5, 0.2444], ["N", 0.5, 0.8333, 0.2444], ["N", 0.5, 0.3333, 0.2444], ["N", 0.6667, 0.6667, 0.2444], ["N", 0.8333, 1.0, 0.2444], ["N", 0.6667, 0.1667, 0.2444], ["N", 0.8333, 0.5, 0.2444], ["N", 0.0, 0.8333, 0.2444], ["N", 1.0, 0.3333, 0.2444], ["H", 0.3333, 1.0, 0.267], ["H", 0.1667, 0.1667, 0.267], ["H", 0.3333, 0.5, 0.267], ["H", 0.5, 0.8333, 0.267], ["H", 0.6667, 0.6667, 0.267], ["H", 0.6667, 0.1667, 0.267], ["H", 0.8333, 0.5, 0.267], ["H", 0.0, 0.8333, 0.267], ["H", 1.0, 0.3333, 0.267], ["O", 0.5048, 0.0087, 0.959], ["Lu", 0.348, 0.0662, 0.8727], ["O", 0.1515, 0.2592, 0.7188], ["O", 0.6856, 0.5437, 0.9008], ["Lu", 0.0046, 0.8347, 0.6889], ["O", 0.3108, 0.4055, 0.8378], ["O", 0.8243, 0.147, 0.9622], ["O", 0.9952, 0.1304, 0.7726], ["O", 0.6183, 0.8445, 0.724], ["O", 0.1519, 0.0519, 0.8487], ["O", 0.6659, 0.8403, 0.961], ["Lu", 0.6715, 0.2659, 0.7489], ["O", 0.1839, 0.9877, 0.7213], ["O", 0.8463, 0.1285, 0.9033], ["Lu", 0.7623, 0.2102, 0.8715], ["Lu", 0.4264, 0.725, 0.8778], ["O", 0.0011, 0.5042, 0.663], ["O", 0.878, 0.8477, 0.9021], ["O", 0.4976, 0.4971, 0.6637], ["Lu", 0.8564, 0.6328, 0.7488], ["O", 0.3187, 0.6364, 0.664], ["O", 0.4104, 0.2516, 0.9006], ["O", 0.1609, 0.5765, 0.841], ["Lu", 0.9775, 0.0558, 0.8768], ["O", 0.8476, 0.8019, 0.7214], ["O", 0.4973, 0.6218, 0.7795], ["Lu", 0.2035, 0.8381, 0.7549], ["Lu", 0.416, 0.7067, 0.7406], ["O", 0.1905, 0.0171, 0.7833], ["O", 0.6963, 0.9427, 0.7906], ["Lu", 0.6508, 0.9964, 0.6902], ["O", 0.4547, 0.2416, 0.8387], ["Lu", 0.3125, 0.5707, 0.8065], ["Lu", 0.8112, 0.9409, 0.7498], ["O", 0.8799, 0.3936, 0.7301], ["Lu", 0.8237, 0.5102, 0.9346], ["O", 0.9728, 0.2199, 0.8489], ["O", 0.8356, 0.7849, 0.7809], ["Zr", 0.2179, 0.1571, 0.7461], ["Lu", 0.8649, 0.1463, 0.807], ["O", 0.2063, 0.6034, 0.8962], ["Lu", 0.9859, 0.5165, 0.8117], ["O", 0.0186, 0.9932, 0.9583], ["Lu", 0.27, 0.2107, 0.8168], ["O", 0.3129, 0.3183, 0.7763], ["O", 0.3413, 0.8686, 0.8609], ["Lu", 0.6456, 0.2875, 0.8143], ["O", 0.3392, 0.8379, 0.7191], ["O", 0.8143, 0.3971, 0.8468], ["O", 0.1375, 0.8004, 0.9605], ["Lu", 0.9989, 0.1519, 0.6838], ["O", 0.1452, 0.3186, 0.6592], ["O", 0.0108, 0.9963, 0.662], ["O", 0.6764, 0.4345, 0.778], ["Lu", 0.1726, 0.4129, 0.8697], ["Lu", 0.8277, 0.3407, 0.6847], ["Lu", 0.9912, 0.2856, 0.9371], ["O", 0.335, 0.1894, 0.9596], ["O", 0.537, 0.1158, 0.7825], ["Lu", 0.6643, 0.9977, 0.9325], ["O", 0.8327, 0.3005, 0.7879], ["O", 0.85, 0.115, 0.7193], ["O", 0.4894, 0.7456, 0.8331], ["Lu", 0.3201, 0.3439, 0.9317], ["O", 0.4688, 0.5583, 0.7195], ["O", 0.3406, 0.7703, 0.7803], ["Lu", 0.3004, 0.4612, 0.6881], ["O", 0.3975, 0.5162, 0.8933], ["Lu", 0.3638, 0.016, 0.6909], ["O", 0.1277, 0.2563, 0.9028], ["Lu", 0.1666, 0.6589, 0.6905], ["O", 0.8596, 0.8709, 0.8426], ["O", 0.8321, 0.6797, 0.9571], ["O", 0.6841, 0.3583, 0.6588], ["Lu", 0.5007, 0.429, 0.8687], ["Lu", 0.5097, 0.4561, 0.7554], ["Zr", 0.834, 0.6949, 0.8706], ["O", 0.6729, 0.8465, 0.6633], ["O", 0.1149, 0.4566, 0.7864], ["Lu", 0.6684, 0.7438, 0.8121], ["O", 0.602, 0.1717, 0.7059], ["Lu", 0.644, 0.686, 0.9308], ["O", 0.184, 0.9163, 0.9005], ["Zr", 0.1446, 0.7214, 0.8758], ["O", 0.6778, 0.4985, 0.72], ["O", 0.0416, 0.7049, 0.7223], ["Zr", 0.0357, 0.8554, 0.9338], ["Lu", 0.5323, 0.3454, 0.6875], ["O", 0.4173, 0.2523, 0.7301], ["O", 0.6656, 0.5901, 0.8427], ["O", 0.1697, 0.342, 0.9618], ["Lu", 0.5083, 0.9346, 0.8072], ["O", 0.8279, 0.684, 0.6641], ["O", 0.5766, 0.1202, 0.8985], ["Lu", 0.662, 0.6872, 0.6924], ["O", 0.9661, 0.6583, 0.9024], ["O", 0.4922, 0.5149, 0.9574], ["Lu", 0.0145, 0.865, 0.8107], ["O", 0.66, 0.3386, 0.9584], ["O", 0.3599, 0.1753, 0.6637], ["Lu", 0.0326, 0.3429, 0.7471], ["O", 0.5954, 0.8186, 0.9043], ["O", 0.8283, 0.1674, 0.6619], ["O", 0.2051, 0.5326, 0.722], ["O", 0.6665, 0.1038, 0.834], ["O", 0.9978, 0.7117, 0.8443], ["O", 0.1809, 0.8396, 0.6645], ["Lu", 0.4931, 0.1724, 0.9367], ["O", 0.0267, 0.6969, 0.7842], ["O", 0.4906, 0.9797, 0.6612], ["O", 0.9679, 0.4583, 0.9557]]}, "definitions": "The barrier for holes is the channel's valence edge less the insulator's, and that for electrons is the insulator's conduction edge less the channel's. By our own rule, the glass's valence edge passes over one filled level for every 20 anions, which in oxides usually puts it 0.2 to 0.7 eV under the highest, and with nitrogen can put it further. Its conduction edge passes over up to as many empty levels that are spread over fewer than ten atoms.", "run_times": ["r²SCAN and HSE06 on the channel's crystal (4 atoms): 11 s on 16 vCPUs (Intel Xeon).", "melt, quench and vibrations of the glass with PET-MAD, 6 runs (102 atoms): 1,187 to 1,775 s each on 4 vCPUs (AMD EPYC, Intel Xeon).", "r²SCAN relaxation of the glass in the DFT code, 6 runs (102 atoms): 189 to 896 s each on 16 vCPUs (AMD EPYC).", "levels of the glass in the DFT code, once with HSE06 and twice with dielectric-dependent PBE0, 6 runs (102 atoms): 499 to 1,055 s each on 16 vCPUs (AMD EPYC, Intel Xeon).", "melt and quench of the insulator on the channel with PET-MAD, 10 runs (279 atoms): 718 to 1,921 s each on 16 vCPUs (AMD EPYC, Intel Xeon).", "r²SCAN relaxation of the stack in the DFT code, 10 runs (369 atoms): 436 to 735 s each on 16 vCPUs (AMD EPYC, Intel Xeon)."]}